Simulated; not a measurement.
{"formula": "Na3PrHo2Se6", "space_group": "C2/m", "property": "effective masses", "method": {"name": "r²SCAN+rVV10 without spin–orbit coupling or phonons, as the bare bands' conductivity masses, averaged over each edge's carriers at 300 K", "program": "Our DFT code and BoltzTraP2 26.3.1", "known_error": "We have no test with 4f electrons in the core, and in our tests against HSE06 with spin–orbit coupling, r²SCAN's mean masses were 8% off for the electrons of 12 semiconductors and 13% off for the holes of nine, which were mostly too light."}, "notes": ["A carrier's mass is the harmonic mean over directions.", "The distance to the next band is the least at one k-point, among the states within 0.1 eV of the edge.", "Real 4f levels, which are left out, can lie within the gap, and then take the place of a band edge.", "Coordinates of k are in the reciprocal axes of the conventional cell.", "The remaining notes are on the crystal's structure and ground state.", "Pr and Ho are calculated as trivalent, with their 4f electrons held in the core, so those moments and levels are left out. Their PAW files are pslibrary's, regenerated with an added f projector that was set by agreement with VASP.", "The gap in r²SCAN+rVV10 is usually too narrow, but the 4f levels that are left out, above all Pr's and Tb's, can really lie inside a wide gap, and make the real one narrower still."], "caution": "Some of these results are doubtful; see the notes after them.", "values": {"electron_mass_mₑ": 0.5, "electron_masses_by_direction_mₑ": {"along a": 0.45, "along b": 0.45, "normal to the ab plane": 0.65}, "electron_density_of_states_mass_mₑ": 1.3, "effective_density_of_conduction_states_at_300_K_per_cm3": 3.7e+19, "conduction_bottom_at": "zone-boundary point k = (0.5, 0.5, −0.5)", "distance_to_the_next_conduction_band_eV": 0.36, "hole_mass_mₑ": 0.87, "hole_masses_by_direction_mₑ": {"along a": 0.7, "along b": 0.7, "normal to the ab plane": 1.8}, "hole_density_of_states_mass_mₑ": 1.6, "effective_density_of_valence_states_at_300_K_per_cm3": 5e+19, "valence_top_at": "Γ", "distance_to_the_next_valence_band_eV": 0.0}, "structure": {"cell": {"a": 7.189, "b": 12.456, "c": 7.279, "beta": 109.27}, "sites": [["Na", "2a", 0, 0, 0], ["Na", "4g", 0, 0.3355, 0], ["Pr", "2d", 0, 0.5, 0.5], ["Ho", "4h", 0, 0.167, 0.5], ["Se", "4i", 0.2336, 0, 0.7353], ["Se", "8j", 0.2509, 0.3276, 0.7347]], "relaxed_in": "r²SCAN+rVV10", "starting_structure": "a calculated one from the Alexandria database"}, "ground_state": {"method": "r²SCAN+rVV10", "program": "our DFT code", "energy_above_hull_meV_per_atom": 6, "magnetic_order_without_4f_moments": "none"}, "notes_on_the_results": {"notes": ["Two bands meet at the valence top, to within 5 meV.", "HSE06 puts the conduction bottom at zone-boundary point k = (0, 1, 0), so the electrons' masses may differ from these."]}, "run_times": {"this_property": ["Our DFT code, r²SCAN+rVV10 single point with band energies, 6 runs (12 atoms, 36 k-points): from 7 s (bands at 261 k-points) to 33 s (bands at 320 k-points) on 16 vCPUs, summing to 79 s.", "BoltzTraP2, band interpolation and Boltzmann transport (12 atoms, 6 bands, 698 irreducible k-points): 27 s on 4 vCPUs (Intel Xeon).", "Together these used 23 vCPU-minutes."]}}